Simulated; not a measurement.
{"formula": "Rb3Sc2TiTe6", "space_group": "C2/m", "property": "band gap", "method": {"name": "HSE06, without phonons or spin–orbit coupling", "program": "dft", "known_error": "In our tests on 44 magnetic insulators of 3d metals, HSE06 missed the measured gap, mostly an edge of absorption, by 0.7 eV on average, and was usually too wide."}, "notes": ["Whether the gap is direct is judged in the zone of the magnetic cell, which is twice as large as the crystal's primitive cell and folds its bands.", "Spin–orbit coupling, which is left out, may narrow this gap.", "In our tests on 257 tellurides, it took 0.2 eV off the gap in the median, and up to 0.6.", "HSE06 can hold up moments and open a false gap in a compound that is really a metal, as many with one d electron or a mixed valence are.", "HSE06 with spin–orbit coupling isn't set up here for magnets.", "The remaining notes are on the crystal's structure and ground state.", "r²SCAN+rVV10 can choose the wrong magnetic order, or give one to a crystal that really has none."], "caution": "The crystal's structure or ground state is in some doubt; see the notes after the results.", "structure": {"cell": {"a": 7.386, "b": 12.796, "c": 8.734, "beta": 106.36}, "sites": [["Rb", "2a", 0, 0, 0], ["Rb", "4g", 0, 0.3311, 0], ["Sc", "4h", 0, 0.1667, 0.5], ["Ti", "2d", 0, 0.5, 0.5], ["Te", "4i", 0.2365, 0, 0.6898], ["Te", "8j", 0.2267, 0.3367, 0.6893]], "relaxed_in": "r²SCAN+rVV10", "starting_structure": "a calculated one from the Alexandria database"}, "values": {"band_gap_eV": 1.42, "gap_type": "indirect", "least_direct_gap_eV": 1.53, "band_gap_with_spin_orbit_eV": null}, "ground_state": {"method": "r²SCAN+rVV10", "program": "dft", "energy_above_hull_meV_per_atom": 18, "band_gap_eV": 0.62, "magnetic_order": "antiferromagnetic"}, "notes_on_the_results": {"notes": ["The remaining notes are on the crystal's structure and ground state.", "In its magnetic order, a distortion strains the crystal by up to 0.2% and shifts atoms by up to 0.02 Å, which is averaged out in the structure that is given."]}, "run_times": {"this_property": ["HSE06 single point with band energies (24 atoms, 12 k-points, bands at 8 k-points, spin-polarised): 4.2 min on 32 vCPUs (Intel Xeon)."]}}